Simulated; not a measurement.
{"formula": "Rb2MgF4", "space_group": "I4/mmm", "property": "Bader charges", "method": {"name": "r²SCAN, with Bader's analysis of the density", "program": "our DFT code", "known_error": "In our tests on over 100 crystals, our DFT code's and VASP's mean charges of an element differed by 0.01 e in the median, and by about 0.3 e at most, in perchlorates, where our DFT code's match a calculation with all the electrons."}, "notes": ["A Bader charge is not an oxidation state: in a salt it's usually smaller, and in an alloy it also counts how the atoms share the space.", "Our own script averages the atoms' charges, and gives any maximum of the density on a bond between two like atoms of a non-metal or metalloid to those atoms.", "The remaining notes are on the crystal's structure and ground state.", "The gap of a halide in r²SCAN is typically 25 to 35% too narrow, by our tests."], "structure": {"cell": {"a": 4.052, "c": 13.791}, "sites": [["Rb", "4e", 0, 0, 0.3513], ["Mg", "2a", 0, 0, 0], ["F", "4c", 0, 0.5, 0], ["F", "4e", 0, 0, 0.1446]], "relaxed_in": "r²SCAN", "starting_structure": "a calculated one from the Materials Project"}, "values": {"mean_charges_e": {"Rb": 0.89, "Mg": 1.79, "F": -0.89}, "mean_basin_volumes_Å3": {"Rb": 24.2, "Mg": 4.5, "F": 15.0}}, "ground_state": {"method": "r²SCAN", "program": "our DFT code", "energy_above_hull_meV_per_atom": 0, "magnetic_order": "none"}, "run_times": {"this_property": ["Our DFT code, r²SCAN single point with Bader charges (7 atoms, 400 k-points): 6 s on 4 vCPUs (AMD EPYC)."]}}